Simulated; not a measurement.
{"formula": "SrAg3Au", "space_group": "I4mm", "property": "relaxed structure and formation energy", "method": {"name": "r²SCAN", "program": "dft", "known_error": "On alloys and other crystals with few anions or none in our tests, it missed measured formation enthalpies by 0.05 eV per atom and volumes by 1.5% on average. Its competing phases and elements may have used any of our builds. Put on one zero, their energies agreed within 0.13 meV per atom in nine of ten, but about one magnetic run in fifty ended in another state."}, "notes": ["A learned potential took the relaxation's first steps, and DFT finished it. No distortion of lower symmetry was looked for, except any that an order of spins or orbitals brings, so the crystal may be unstable against one.", "The values with spin–orbit coupling rest on a further run, with no atom moved. All the others leave it out.", "The hull is built from a list of measured and predicted phases of these elements, in the same method. Most of those were relaxed by a learned potential and then loosely by DFT, which in a few left the potential's cell as it was.", "In our tests the cohesive energies of 22 transition metals missed by 0.4 eV per atom on average, and a compound carries its elements' errors in proportion.", "The states at the Fermi level are averaged over about 0.1 eV.", "A label such as Ag1 counts that element's sites, in the structure's order.", "The formation energy is relative to fcc Sr (ferromagnetic in r²SCAN, unlike the real metal; the moments lower that metal by about 8 meV per Sr atom), fcc Ag and fcc Au.", "Our list of phases has no other structure of this formula, so none was compared."], "structure": {"cell": {"a": 4.241, "c": 12.711}, "sites": [["Sr", "2a", 0, 0, 0], ["Ag", "2a", 0, 0, 0.3828], ["Ag", "4b", 0, 0.5, 0.2417], ["Au", "2a", 0, 0, 0.5955]], "relaxed_in": "r²SCAN", "before_relaxation": {"source": "a calculated one from the Alexandria database", "space_group": "I4mm", "cell": {"a": 4.298, "c": 12.802}, "sites": [["Sr", "2a", 0, 0, 0], ["Ag", "2a", 0, 0, 0.3834], ["Ag", "4b", 0, 0.5, 0.2415], ["Au", "2a", 0, 0, 0.5956]]}}, "values": {"formation_energy_eV_per_atom": -0.286, "energy_above_hull_meV_per_atom": 60, "cohesive_energy_eV_per_atom": 3.05, "band_gap_eV": 0.0, "states_at_fermi_level_per_eV_per_atom": 0.41, "unenhanced_sommerfeld_coefficient_mJ_per_K2_per_mol_of_atoms": 0.96, "density_g_per_cm3": 8.83, "volume_Å3_per_atom": 22.87, "magnetic_order": "none", "formation_energy_with_spin_orbit_eV_per_atom": -0.286, "band_gap_with_spin_orbit_eV": 0.0, "states_at_fermi_level_with_spin_orbit_per_eV_per_atom": 0.4, "dimensions_of_bonding": 3, "is_polar": true, "nearest_neighbours_Å": {"Ag–Au": 2.7, "Ag–Ag": 2.78, "Sr–Au": 3.24}, "neighbours": {"Sr": "4 Au at 3.24 Å and 8 Ag (4 at 3.35 and 4 at 3.73 Å)", "Ag1": "1 Au at 2.70 Å, 4 Ag at 2.78 Å and 4 Sr at 3.35 Å", "Ag2": "6 Ag (2 at 2.78 and 4 at 3.00 Å), 2 Au at 2.82 Å and 2 Sr at 3.73 Å", "Au": "5 Ag (1 at 2.70 and 4 at 2.82 Å) and 4 Sr at 3.24 Å"}, "lowest_mixture_of_other_formulas": [{"formula": "SrAg5", "space_group": "P6/mmm", "share_of_atoms": 0.6, "formation_energy_eV_per_atom": -0.181, "structure_is_from": "the Materials Project"}, {"formula": "SrAu2", "space_group": "Imma", "share_of_atoms": 0.3, "formation_energy_eV_per_atom": -0.793, "structure_is_from": "the Materials Project"}, {"formula": "Ag", "share_of_atoms": 0.1}], "energy_above_that_mixture_meV_per_atom": 60}, "notes_on_the_results": {"notes": ["No lower state came from starting with parallel spins."]}, "run_times": {"relaxation_and_ground_state": ["The learned potential PET-MAD, first guess at the structure, which DFT may not use (5 atoms): 11 s on 4 vCPUs (Intel Xeon).", "r²SCAN single point, 5 runs (5 atoms): from 8 s (288 k-points, light settings) to 16 s (800 k-points) on 4 vCPUs (AMD EPYC), summing to 55 s.", "r²SCAN relaxation, 2 runs (5 atoms): 16 s (400 k-points, 4 steps) and 30 s (800 k-points, 5 steps) on 4 vCPUs (AMD EPYC).", "r²SCAN single point with band energies (5 atoms, 400 k-points, bands at 184 k-points): 27 s on 4 vCPUs (AMD EPYC).", "r²SCAN single point with density of states (5 atoms, 147 k-points, 1,176-point k-mesh for the density of states): 16 s on 4 vCPUs (AMD EPYC).", "r²SCAN+SOC single point with density of states (5 atoms, 147 k-points, 1,176-point k-mesh for the density of states): 14 s on 16 vCPUs (AMD EPYC).", "Together these used 14 vCPU-minutes."]}}